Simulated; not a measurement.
{"formula": "Ti2NbAl5", "space_group": "I4/mmm", "property": "optical response and colour of a metal", "method": {"name": "r²SCAN", "program": "dft", "known_error": "In our tests on 21 metals, its reflectance near 633 nm missed the measured one by 4 percentage points in the median, but by 19 to 28 in copper, TiN and AuAl₂, and in an earlier test by 38 in VN."}, "notes": ["The spectrum is that of independent particles, without local fields or spin–orbit coupling. The free electrons' damping isn't calculated, but taken as 0.1 eV. The transitions between bands are smeared by 0.1 eV, and their lifetimes, which would smooth peaks and dips, are left out.", "A reflectance is a flat surface's at normal incidence, and the colour is that of its mirror reflection in daylight. They and ε are means over polarisations. The film is free-standing and has that mean ε, and the sunlight is AM1.5G. The sphere is far smaller than the wavelength, and a value for a range is a mean over photon energy.", "The lowest plasmon is taken as the first energy at which ε₁ rises through zero with an ε₂ under 2, or under 5 if that zero is sharp. The strongest peak of energy loss can lie far higher. Over 8 eV ε₁ often grazes zero, so the plasmon can be many eV wide, and another zero could have counted. Its energy hasn't been tested against measurement."], "structure": {"cell": {"a": 3.933, "c": 16.417}, "sites": [["Ti", "4e", 0, 0, 0.2445], ["Nb", "2a", 0, 0, 0], ["Al", "2b", 0, 0, 0.5], ["Al", "8g", 0, 0.5, 0.1273]], "relaxed_in": "r²SCAN", "starting_structure": "a calculated one from the Alexandria database"}, "values": {"unscreened_plasma_energy_of_free_electrons_eV": 3.7, "least_unscreened_plasma_energy_over_polarisations_eV": 3.32, "polarisation_of_plasmon_and_onset": "across c", "lowest_plasmon_eV": 17.2, "interband_onset_eV": null, "reflectance_percent": {"450 nm": 50, "550 nm": 53, "633 nm": 56, "650 nm": 55}, "permittivity_at_633_nm": {"ε1": 3.6, "ε2": 26}, "interband_ε2": {"0.5 eV": 53, "0.75 eV": 27, "1 eV": 26, "1.25 eV": 22, "1.5 eV": 25, "2 eV": 26, "3 eV": 15, "5 eV": 12}, "colour_CIELAB": {"L*": 78, "a*": 2, "b*": 3, "C*": 4}, "sunlight_absorbed_by_an_opaque_piece_percent": 44, "daylight_through_a_10_nm_film_percent": 21, "width_of_hyperbolic_range_eV": 0.0, "absorption_of_a_small_sphere_in_water_um2_per_um3": {"400 to 700 nm": 13, "700 to 1350 nm": 5.1}, "mean_interband_ε2_from_800_to_2500_nm": 28}, "ground_state": {"method": "r²SCAN", "program": "dft", "energy_above_hull_meV_per_atom": 29, "magnetic_order": "none"}, "notes_on_the_results": {"notes": ["The free electrons' plasma energy is 3.70 eV (3.9 across c and 3.3 along c). The plasmon is given for light polarised across c, where the crystal conducts best. That polarisation's ε₁ first rises through zero at 1.24 eV, but with an ε₂ of 20 that is too damped to count as a plasmon. The lowest zero that is sharp, or has little loss, is the plasmon at 17.20 eV.", "For light polarised across c, the ε₂ of the transitions between bands is already over 1 at 0.3 eV, the lowest energy that is looked at, so no onset is given. A clear window, in which it stays under 1 just above the plasmon, is looked for only where the plasmon lies under 5 eV.", "At 633 nm, depending on the polarisation, it reflects 54% across c and 59% along c, a contrast of 4 points by the unrounded values.", "The absorption of a small sphere of it in water has no strong, clear peak between 0.5 and 5 eV, but rises to 40 μm² per μm³ by 5 eV. The sphere's plasmon needs ε₁ near −3.5 and a small ε₂.", "From 2.01 eV to 3.89 eV, ε₁ is negative for one polarisation and positive for another, and that is the widest of several such stretches. But to count as hyperbolic it has to be larger in size than ε₂ in both, and no such range is 0.05 eV wide. Within that stretch it comes nearest at 3.66 eV, where ε is 2.3 + 14i across c and −1.7 + 9.8i along c."]}, "run_times": {"this_property": ["r²SCAN single point with independent-particle optics (8 atoms, 512 k-points, 82 bands, k·p interpolation between the k-points): 56 s on 4 vCPUs (AMD EPYC)."]}}